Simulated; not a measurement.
{"formula": "NaCa3OsO6", "space_group": "R-3c", "property": "Mössbauer parameters", "of": {"nucleus": "189Os"}, "method": {"name": "r²SCAN", "program": "dft", "known_error": "These runs use the DFT code's usual PAW data, as the ground state did."}, "notes": ["The parameters are for atoms at rest. Velocities are for the γ ray of 36.2 keV. The coupling is eQVzz, for the ground level's tabulated quadrupole moment Q of +860 mb (Stone, IAEA, INDC(NDS)-0833, 2021).", "The hyperfine field rests on the calculated magnetic order, leaves out its orbital and dipolar parts, which can be as large, and isn't given as a value. It has hardly been tested at this nucleus, and may be several times off.", "The isomer shift is against a source of ¹⁸⁹Ir, from the density at the nucleus by a straight line that is fitted to the measured shifts of 5 sites. So few sites, none of them in an alloy, make the known error itself unsure, and three of them are complex ions, which we calculated in salts of our own choice. We haven't compared this nucleus's calculated couplings with measured ones.", "Spin–orbit coupling is left out, which can move the gradients at and beside Os. In our tests it moved some heavy elements' by next to nothing, and Bi's in Bi₂Se₃ by over half.", "The gradients are those of the magnetic state, whose order, uneven filling of the orbitals or slight distortion can give a site a gradient or an asymmetry that the structure's symmetry forbids.", "The gradient at Os depends on how its open d shell is filled, which spin–orbit coupling, left out here, can change. In our tests on four salts of Fe with nearly degenerate d orbitals, the splittings were mostly 1.6 to 3 times too large.", "The remaining notes are on the crystal's structure and ground state.", "With spin–orbit coupling a gap in r²SCAN is usually too narrow, so it needn't be nearer the real one than the gap without.", "The magnetic orders were compared without spin–orbit coupling, which is strong on Os, and can change which is lowest.", "r²SCAN can choose the wrong magnetic order, or give one to a crystal that really has none."], "caution": "The crystal's structure or ground state is in some doubt; see the notes after the results.", "structure": {"cell": {"a": 9.254, "c": 11.157}, "sites": [["Na", "6a", 0, 0, 0.25], ["Ca", "18e", 0.3529, 0, 0.25], ["Os", "6b", 0, 0, 0], ["O", "36f", 0.0319, 0.1892, 0.3996]], "relaxed_in": "r²SCAN", "starting_structure": "a guess, made by putting other elements into another crystal's structure, and relaxing or resizing it with learned potentials"}, "values": {"sites": {"Os": {"isomer_shift_mm_per_s": -0.27, "quadrupole_coupling_mm_per_s": 1.5, "Vzz_1e21_V_per_m2": 2.11, "asymmetry": 0, "Vzz_axis": "along c", "contact_hyperfine_field_T": null}}}, "ground_state": {"method": "r²SCAN", "program": "dft", "energy_above_hull_meV_per_atom": 0, "magnetic_order": "antiferromagnetic"}, "notes_on_the_results": {"notes": ["At Os the calculation gives a contact hyperfine field of size 97.7 T.", "By Löwdin's projections in the DFT code, Os's d orbitals hold 5.78 electrons, and dxy + dx²−y² − (dxz + dyz)/2 − dz² is −0.02, with z along the axis of Vzz. These counts move charge from anions to cations, so they compare only between sites with like neighbours, and to about 0.03 electron. A positive imbalance makes Vzz more positive, but uneven p orbitals, which aren't counted, often outweigh it.", "The remaining notes are on the crystal's structure and ground state.", "Without a U, the gap in r²SCAN of a compound with moments on an open d shell can be several times too narrow."]}, "run_times": {"this_property": ["r²SCAN single point with electric field gradients (22 atoms, 128 k-points, spin-polarised): 71 s on 4 vCPUs (Intel Xeon).", "r²SCAN single point (22 atoms, 128 k-points, spin-polarised): 14 s on 16 vCPUs (AMD EPYC).", "Together these used 8.5 vCPU-minutes."]}}